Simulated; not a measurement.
{"formula": "La8Sb5Se", "space_group": "I-4", "property": "relaxed structure and formation energy", "method": {"name": "r²SCAN+rVV10", "program": "dft"}, "notes": ["A learned potential took the relaxation's first steps, and DFT finished it. No distortion of lower symmetry was looked for, except any that an order of spins or orbitals brings, so the crystal may be unstable against one.", "The values with spin–orbit coupling rest on a further run, with no atom moved. All the others leave it out.", "The hull is built from a list of measured and predicted phases of these elements, in the same method. Most of those were relaxed by a learned potential and then loosely by DFT, which in a few left the potential's cell as it was.", "The states at the Fermi level are averaged over about 0.1 eV.", "A label such as La1 counts that element's sites, in the structure's order.", "The formation energy is relative to double hcp La, rhombohedral Sb and trigonal Se.", "Our list of phases has no other structure of this formula, so none was compared."], "values": {"formation_energy_eV_per_atom": -1.41, "energy_above_hull_meV_per_atom": 41, "cohesive_energy_eV_per_atom": 5.02, "band_gap_eV": 0.0, "states_at_fermi_level_per_eV_per_atom": 1.1, "unenhanced_sommerfeld_coefficient_mJ_per_K2_per_mol_of_atoms": 2.59, "density_g_per_cm3": 6.79, "volume_Å3_per_atom": 31.43, "magnetic_order": "none", "formation_energy_with_spin_orbit_eV_per_atom": -1.412, "band_gap_with_spin_orbit_eV": 0.0, "states_at_fermi_level_with_spin_orbit_per_eV_per_atom": 1.1, "dimensions_of_bonding": 3, "is_polar": false, "nearest_neighbours_Å": {"La–Se": 3.08, "La–Sb": 3.18}, "neighbours": {"La1": "5 Sb at 3.18 to 3.47 Å, 1 Se at 3.47 Å and 3 La (1 at 3.64 and 2 at 3.68 Å)", "La2": "1 Se at 3.08 Å, 5 Sb at 3.20 to 3.48 Å and 3 La (1 at 3.64, 1 at 3.68 and 1 at 3.88 Å)", "Sb1": "8 La (4 at 3.18 and 4 at 3.48 Å)", "Sb2": "8 La at 3.20 to 3.48 Å", "Se": "8 La (4 at 3.08 and 4 at 3.47 Å)"}, "lowest_mixture_of_other_formulas": [{"formula": "La2Sb", "space_group": "I4/mmm", "share_of_atoms": 0.429, "formation_energy_eV_per_atom": -1.091, "structure_is_from": "the Materials Project"}, {"formula": "La3Sb2Se", "space_group": "Fddd", "share_of_atoms": 0.286, "formation_energy_eV_per_atom": -1.783, "structure_is_from": "Alexandria"}, {"formula": "La6Sb5Se", "space_group": "C2/m", "share_of_atoms": 0.286, "formation_energy_eV_per_atom": -1.66, "structure_is_from": "Alexandria"}], "energy_above_that_mixture_meV_per_atom": 41}, "structure": {"cell": {"a": 9.551, "c": 9.646}, "sites": [["La", "8g", 0.0712, 0.3209, 0.9452], ["La", "8g", 0.0723, 0.1898, 0.3], ["Sb", "2a", 0, 0, 0], ["Sb", "8g", 0.1207, 0.2467, 0.6247], ["Se", "2c", 0, 0.5, 0.25]], "relaxed_in": "r²SCAN+rVV10", "before_relaxation": {"source": "a calculated one from the Alexandria database", "space_group": "I-4", "cell": {"a": 9.581, "c": 9.684}, "sites": [["La", "8g", 0.0713, 0.3212, 0.9446], ["La", "8g", 0.0722, 0.1903, 0.2998], ["Sb", "2a", 0, 0, 0], ["Sb", "8g", 0.1206, 0.2465, 0.6245], ["Se", "2c", 0, 0.5, 0.25]]}}, "notes_on_the_results": {"notes": ["The relaxed crystal is itself among the listed phases, one from Alexandria.", "No lower state came from starting with parallel or opposed spins. The relaxation ended with a net 0.29 μB in its cell of 14 atoms, which counts as only a trace, so the final run had no spin."], "on_the_method": {"known_error": "On compounds with a large volume per atom in our tests, it missed measured formation enthalpies by 0.06 eV per atom and volumes by 1.7% on average. Its competing phases and elements may have used any of our builds. Put on one zero, their energies agreed within 0.13 meV per atom in nine of ten, but about one magnetic run in fifty ended in another state."}}, "run_times": {"relaxation_and_ground_state": ["The learned potential PET-MAD, first guess at the structure, which DFT may not use (14 atoms): 10 s on 4 vCPUs (Intel Xeon).", "r²SCAN+rVV10 single point, 18 runs: from 20 s (14 atoms, 72 k-points, light settings) to 3.5 min (28 atoms, 36 k-points, spin-polarised, light settings) on 4 vCPUs, summing to 28 min.", "r²SCAN+rVV10 relaxation, 2 runs (14 atoms, 96 k-points, spin-polarised, 5 steps): 2.9 to 3.5 min each on 4 vCPUs.", "r²SCAN+rVV10 single point with band energies (14 atoms, 96 k-points, bands at 89 k-points): 1.8 min on 4 vCPUs (Intel Xeon 6975P-C).", "r²SCAN+rVV10 single point with density of states (14 atoms, 45 k-points, 360-point k-mesh for the density of states): 33 s on 4 vCPUs (Intel Xeon 6975P-C).", "r²SCAN+rVV10+SOC single point with density of states (14 atoms, 45 k-points, 360-point k-mesh for the density of states): 97 s on 16 vCPUs (AMD EPYC).", "Together these used 2.9 vCPU-hours."]}}